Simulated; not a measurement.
{"material": "P6₃/mmc V₂AlC(0001) on Cmcm ZrSi₂(021)", "family": "joints between two conductors", "design": {"substrate": "ZrSi2", "film": "V2AlC", "fit": 1}, "method": "One abrupt interface between two stoichiometric slabs in vacuum, at 0 K, with the film strained to the substrate. Each crystal was relaxed beforehand in r²SCAN+rVV10 in VASP. The learned potential PET-MAD ranked its faces and endings, and with D3 chose the arrangement, and but for a ferromagnet set the film's thinning and inner displacements and each slab's far face, which DFT holds as they are. r²SCAN+rVV10 in our DFT code (PAW, 480 eV, dipole correction) relaxed up to 6 Å on each side of the interface, and the same atoms of each slab alone, for up to three pairs of endings. The values are those of the pair with the highest work of separation less what its two cuts cost in the potential.", "check_against_measurements": {"summary": "The works were compared with published values for 30 pairs. The 6 pairs of solid elements, whose values rest on estimated surface energies, were 0.27 J/m² off (root mean square), but the 24 of a metal on a carbide, nitride or boride, mostly measured as liquid drops and then raised by 28% (the median by which the solid metals' calculated surface energies exceed their liquids' measured surface tensions), were 1.3 J/m² too high on average, and their differences hardly beat predicting none (1.15 against 1.26 J/m²). The work functions of 41 faces, nearly all of elements, were 0.31 eV off, and 0.11 eV too low on average. Works between other compounds, and the distance, are unchecked. About a fifth of the library was added after this comparison: most of its magnets, ordered alloys and semimetals, every crystal of over 24 atoms, and those with Pr, Nd or a noble gas.", "properties": {"work of separation": {"bar": "missed, with an error in a change of 1.18 J/m², against a bar of 0.45 and 1.44 for predicting no change", "least_change_taken_as_resolved": "1.45 J/m²"}, "contact potential": {"bar": "missed, with an error in a change of 0.41 eV, against a bar of 0.30 and 0.82 for predicting no change", "least_change_taken_as_resolved": "0.45 eV"}}}, "warnings": ["Nothing tests whether the two crystals would react, or whether this interface could be grown. Other faces, endings or oxygen contents can give very different values."], "substrate": {"formula": "ZrSi2", "space_group": "Cmcm", "lattice_lengths_A": [3.682, 14.811, 3.664], "face": "(021)", "cells_in_the_ending": 1, "outer_planes_before_relaxing": "Si, Si at 0.3 Å, Zr₂ at 1.2 Å, Si at 2.0 Å", "bare_work_function_eV": 4.88}, "film": {"formula": "V2AlC", "space_group": "P6_3/mmc", "lattice_lengths_A": [2.88, 2.88, 13.097], "face": "(0001)", "cells_in_the_ending": 1, "outer_planes_before_relaxing": "V, C at 1.1 Å, V at 2.3 Å", "bare_work_function_eV": 5.04}, "fit": "9 cells of V₂AlC(0001) on 2 of ZrSi₂(021), with [5-4-10] along [100], in 60.8 Å² and 120 atoms; the film is strained by −1.4% and −4.6% in the plane and +1.6% along its normal", "values": {"work_of_separation_J_per_m2": 4.51, "shortest_distance_across_A": 2.33, "contact_potential_eV": 0.16}, "standard_errors": {}, "definitions": {"work_of_separation_J_per_m2": "The energy to part the interface into two relaxed slabs, with the film still strained.", "shortest_distance_across_A": "The shortest distance between an atom of the substrate and one of the film.", "contact_potential_eV": "The film's work function less the substrate's, on the bare faces that join."}, "search": ["the learned potential PET-MAD, with D3's dispersion, relaxed 32 placings of 2 pairs of endings, and has a work of separation of 5.05 J/m² for this one", "ZrSi₂ ends, before relaxing and in one cell of its face, in Si, Si at 0.3 Å, Zr₂ at 1.2 Å, Si at 2.0 Å", "V₂AlC ends, before relaxing and in one cell of its face, in V, C at 1.1 Å, V at 2.3 Å"], "other_endings": [], "bonding": "shortest distance across 2.33 Å (V–Si, the film's atom first); contacts within 1.17 times their covalent radii and 0.7 Å of both atoms' shortest: V–Si 19.7 per nm² at 2.33–2.94 Å, V–Zr 3.3 per nm² at 2.96–3.14 Å", "structure": {"cell_A": [[-7.364, 0.0, 0.0], [1.841, -8.262, 0.0], [0.0, 0.0, 38.4]], "symbols": "Si Si Zr Zr Si Si Si Si Zr Zr Si Si Si Si Zr Zr Si Si Si Si Zr Zr Si Si Si Si Zr Zr Si Si Si Si Zr Zr Si Si Si Si Zr Zr Si Si Si Si Zr Zr Si Si Al V C V Al V C V Al V C V Al V C V Al V C V Al V C V Al V C V Al V C V Al V C V Al V C V Al V C V Al V C V Al V C V Al V C V Al V C V Al V C V Al V C V Al V C V", "substrate_atoms": 48, "positions_from_the_learned_potential_A": [[0.0, -3.34, 6.69], [0.0, -7.18, 7.16], [-5.52, -1.56, 7.77], [-5.52, -5.12, 7.92], [-5.52, -7.87, 8.63], [0.0, -3.14, 9.01], [-0.0, -5.35, 9.94], [-5.52, -0.49, 10.37], [-5.52, -3.21, 11.03], [-5.52, -6.83, 11.29], [0.0, -1.29, 11.96], [0.0, -4.73, 12.31], [-0.0, -6.92, 13.26], [-5.52, -2.1, 13.61], [-5.52, -4.84, 14.29], [-0.0, -0.18, 14.54], [0.02, -2.92, 15.23], [0.02, -6.35, 15.62], [-5.55, -0.29, 16.48], [-5.53, -3.73, 16.88], [-5.48, -6.44, 17.67], [-0.03, -1.84, 17.81], [-0.05, -4.5, 18.52], [-0.01, -8.19, 18.72], [-3.68, -3.34, 6.69], [-3.68, -7.18, 7.16], [-1.84, -1.56, 7.77], [-1.84, -5.12, 7.92], [-1.84, -7.87, 8.63], [-3.68, -3.14, 9.01], [-3.68, -5.35, 9.94], [-1.84, -0.49, 10.37], [-1.84, -3.21, 11.03], [-1.84, -6.83, 11.29], [-3.68, -1.29, 11.96], [-3.68, -4.73, 12.31], [-3.68, -6.92, 13.26], [-1.84, -2.1, 13.61], [-1.84, -4.84, 14.29], [-3.68, -0.17, 14.54], [-3.69, -2.92, 15.23], [-3.69, -6.32, 15.63], [-1.84, -0.33, 16.47], [-1.82, -3.71, 16.82], [-1.83, -6.49, 17.62], [-3.75, -1.8, 17.78], [-3.4, -4.45, 18.51], [-5.55, -0.0, 18.75], [-5.79, -2.94, 31.71], [-4.71, -4.15, 29.5], [-4.24, -2.62, 28.35], [-5.81, -2.92, 27.19], [-4.73, -4.14, 25.02], [-5.79, -2.94, 22.86], [-4.2, -2.63, 21.66], [-4.74, -4.14, 20.51], [-5.17, -5.69, 31.71], [-4.09, -6.91, 29.5], [-3.62, -5.37, 28.35], [-5.19, -5.68, 27.19], [-4.12, -6.89, 25.02], [-5.21, -5.67, 22.83], [-3.62, -5.33, 21.69], [-4.08, -6.83, 20.56], [-0.47, -4.77, 31.71], [0.61, -5.99, 29.5], [-6.28, -4.46, 28.35], [-0.49, -4.76, 27.19], [0.59, -5.97, 25.02], [-0.49, -4.77, 22.84], [-6.29, -4.48, 21.68], [0.56, -6.02, 20.45], [-3.13, -3.85, 31.71], [-2.05, -5.07, 29.5], [-1.58, -3.54, 28.35], [-3.15, -3.84, 27.19], [-2.07, -5.05, 25.02], [-3.14, -3.83, 22.83], [-1.57, -3.54, 21.67], [-2.03, -5.08, 20.53], [-6.4, -0.18, 31.71], [-5.32, -1.4, 29.5], [-3.01, -8.13, 28.35], [-6.42, -0.17, 27.19], [-5.35, -1.38, 25.02], [-6.42, -0.15, 22.87], [-3.03, -8.13, 21.73], [-5.33, -1.43, 20.6], [0.14, -7.53, 31.71], [-0.62, -0.48, 29.5], [-5.67, -7.21, 28.35], [0.12, -7.51, 27.19], [-0.64, -0.46, 25.02], [0.12, -7.51, 22.82], [-5.66, -7.19, 21.67], [-0.54, -0.48, 20.57], [-2.52, -6.61, 31.71], [-1.44, -7.83, 29.5], [-0.96, -6.29, 28.35], [-2.54, -6.59, 27.19], [-1.46, -7.81, 25.02], [-2.53, -6.58, 22.85], [-0.97, -6.32, 21.65], [-1.51, -7.87, 20.53], [-1.08, -2.02, 31.71], [-0.0, -3.24, 29.5], [-6.9, -1.7, 28.35], [-1.1, -2.0, 27.19], [-0.03, -3.22, 25.02], [-1.12, -2.01, 22.85], [-6.89, -1.7, 21.75], [0.02, -3.23, 20.6], [-3.74, -1.1, 31.71], [-2.66, -2.32, 29.5], [-2.19, -0.78, 28.35], [-3.76, -1.08, 27.19], [-2.69, -2.3, 25.02], [-3.75, -1.1, 22.85], [-2.18, -0.79, 21.67], [-2.62, -2.31, 20.48]], "relaxed_positions_A": [[0.0, -3.34, 6.69], [0.0, -7.18, 7.16], [-5.52, -1.56, 7.77], [-5.52, -5.12, 7.92], [-5.52, -7.87, 8.63], [0.0, -3.14, 9.01], [-0.0, -5.35, 9.94], [-5.52, -0.49, 10.37], [-5.52, -3.21, 11.03], [-5.52, -6.83, 11.29], [0.0, -1.29, 11.96], [0.0, -4.73, 12.31], [0.0, -6.92, 13.26], [-5.52, -2.1, 13.61], [-5.51, -4.84, 14.3], [-0.0, -0.17, 14.55], [0.02, -2.91, 15.24], [0.02, -6.33, 15.61], [-5.55, -0.26, 16.51], [-5.51, -3.73, 16.93], [-5.48, -6.43, 17.68], [-0.02, -1.84, 17.86], [-0.02, -4.49, 18.56], [0.01, -8.13, 18.77], [-3.68, -3.34, 6.69], [-3.68, -7.18, 7.16], [-1.84, -1.56, 7.77], [-1.84, -5.12, 7.92], [-1.84, -7.87, 8.63], [-3.68, -3.14, 9.01], [-3.68, -5.35, 9.94], [-1.84, -0.49, 10.37], [-1.84, -3.21, 11.03], [-1.84, -6.83, 11.29], [-3.68, -1.29, 11.96], [-3.68, -4.73, 12.31], [-3.68, -6.92, 13.26], [-1.84, -2.1, 13.61], [-1.84, -4.84, 14.3], [-3.69, -0.16, 14.55], [-3.68, -2.91, 15.24], [-3.68, -6.32, 15.63], [-1.83, -0.29, 16.51], [-1.81, -3.72, 16.86], [-1.82, -6.48, 17.64], [-3.73, -1.75, 17.8], [-3.38, -4.39, 18.58], [-5.52, 0.02, 18.79], [-5.83, -2.96, 31.76], [-4.75, -4.17, 29.55], [-4.28, -2.64, 28.4], [-5.85, -2.94, 27.24], [-4.78, -4.16, 25.07], [-5.83, -2.96, 22.9], [-4.25, -2.66, 21.7], [-4.79, -4.18, 20.55], [-5.22, -5.71, 31.76], [-4.14, -6.93, 29.55], [-3.67, -5.39, 28.4], [-5.24, -5.7, 27.24], [-4.16, -6.91, 25.07], [-5.24, -5.69, 22.88], [-3.66, -5.36, 21.74], [-4.12, -6.86, 20.62], [-0.51, -4.79, 31.76], [0.57, -6.01, 29.55], [-6.33, -4.48, 28.4], [-0.53, -4.78, 27.24], [0.54, -5.99, 25.07], [-0.53, -4.8, 22.88], [-6.34, -4.51, 21.73], [0.53, -6.05, 20.49], [-3.17, -3.87, 31.76], [-2.09, -5.09, 29.55], [-1.62, -3.56, 28.4], [-3.19, -3.86, 27.24], [-2.12, -5.07, 25.07], [-3.18, -3.85, 22.87], [-1.61, -3.57, 21.72], [-2.06, -5.1, 20.59], [-6.45, -0.2, 31.76], [-5.37, -1.42, 29.55], [-3.05, -8.15, 28.4], [-6.47, -0.19, 27.24], [-5.39, -1.4, 25.07], [-6.47, -0.18, 22.91], [-3.07, -8.16, 21.77], [-5.37, -1.46, 20.64], [0.1, -7.55, 31.76], [-0.66, -0.5, 29.55], [-5.71, -7.23, 28.4], [0.08, -7.53, 27.24], [-0.68, -0.48, 25.07], [0.08, -7.54, 22.86], [-5.71, -7.22, 21.72], [-0.58, -0.51, 20.62], [-2.56, -6.63, 31.76], [-1.48, -7.85, 29.55], [-1.01, -6.31, 28.4], [-2.58, -6.61, 27.24], [-1.5, -7.83, 25.07], [-2.57, -6.61, 22.89], [-1.01, -6.35, 21.7], [-1.55, -7.9, 20.56], [-1.13, -2.04, 31.76], [-0.05, -3.26, 29.55], [-6.94, -1.72, 28.4], [-1.15, -2.02, 27.24], [-0.07, -3.24, 25.07], [-1.16, -2.03, 22.89], [-6.92, -1.73, 21.8], [-0.02, -3.26, 20.65], [-3.79, -1.12, 31.76], [-2.71, -2.34, 29.55], [-2.23, -0.8, 28.4], [-3.81, -1.11, 27.24], [-2.73, -2.32, 25.07], [-3.79, -1.12, 22.88], [-2.22, -0.82, 21.69], [-2.67, -2.38, 20.5]], "largest_force_eV_per_A": 0.034}, "run_times": ["structure search with the learned potential PET-MAD and D3 (120 atoms): 153 s on 16 vCPUs (AMD EPYC).", "r²SCAN+rVV10 relaxation of a slab in our DFT code, 3 runs (48 to 120 atoms): 35 to 156 s each on 16 vCPUs (AMD EPYC, Intel Xeon).", "r²SCAN+rVV10 single point of a slab in our DFT code, 3 runs (48 to 120 atoms): 50 to 180 s each on 16 vCPUs (AMD EPYC, Intel Xeon)."]}